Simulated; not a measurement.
{"formula": "AgInS2", "space_group": "I-42d", "property": "self-trapping of a carrier as a small polaron", "of": {"carrier": "hole"}, "method": {"name": "r²SCAN supercell at one k-point, searched from several distortions in PBEsol, with the carrier's self-interaction avoided by taking its energy from an orbital of the distorted, neutral cell and its forces from a run with a twentieth of it", "program": "VASP 6.6.1, with our DFT code for the permittivities", "known_error": "In 34 cases in oxides and halides, of which only three were free holes, it agreed with measurement on whether a carrier traps itself."}, "notes": ["A starting distortion around a single atom was calculated for S and Ag, and for no other element.", "The remaining notes are on the crystal's structure and ground state.", "r²SCAN puts Cu's and Ag's filled d levels too high, so such a compound's gap is typically 0.6 to 1.1 eV too narrow, and can close."], "structure": {"cell": {"a": 5.897, "c": 11.328}, "sites": [["Ag", "4a", 0, 0, 0], ["In", "4b", 0, 0, 0.5], ["S", "8d", 0.2618, 0.25, 0.125]], "relaxed_in": "r²SCAN", "starting_structure": "a measured one from the Crystallography Open Database"}, "values": {"trapping_energy_eV": 0.0}, "ground_state": {"method": "r²SCAN", "program": "our DFT code", "energy_above_hull_meV_per_atom": 0, "magnetic_order": "none"}, "notes_on_the_results": {"notes": ["The supercell has 48 atoms, and its images lie 10.9 Å apart. In that cell, at one mean-value k-point, away from Γ, VASP relaxed four starting distortions with PBEsol, in which none bound the hole, and then the likeliest of them with r²SCAN. In r²SCAN, at that k-point, the undistorted cell's highest filled orbital is 48% on Ag and 47% on S, counting only what lies within spheres about the atoms.", "No self-trapped hole was found. From the likeliest starting structure it spread too far to count as localised in both functionals, even when the forces that it exerts on the atoms were artificially increased. So the trapping energy is given as 0. A large polaron, wider than the cell, isn't ruled out."]}, "run_times": {"this_property": ["Our DFT code, r²SCAN single point (8 atoms, 75 k-points): 8 s on 4 vCPUs (Intel Xeon).", "Our DFT code, r²SCAN DFPT Γ-point phonons, permittivity and Born charges with their ground state (8 atoms, 147 k-points, further k-points of its own for the field's response): 46 s on 16 vCPUs (Intel Xeon)."]}}